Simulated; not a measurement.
{"formula": "TiAl", "space_group": "P4/mmm", "property": "stiffness", "units": {"bulk modulus": "GPa", "isotropic shear modulus": "GPa", "isotropic Young's modulus": "GPa", "elastic constant C₁₁": "GPa", "elastic constant C₁₂": "GPa", "elastic constant C₁₃": "GPa", "elastic constant C₃₃": "GPa", "elastic constant C₄₄": "GPa", "elastic constant C₆₆": "GPa"}, "notes": ["The starting structure is a calculated one from the Materials Project, with 2 atoms in the primitive cell.", "Each ground state has the lowest of a few collinear magnetic orders, which needn't be the real crystal's.", "A method without structure_from relaxed the crystal itself. Its time sums all of its runs on this crystal, with any search of magnetic orders. A method with structure_from starts from that ground state, whose runs its time leaves out, and so does one with relaxed_again_from, which then relaxes the crystal by its own method. Runs on elements and free atoms, which many crystals share, are mostly left out too. Machines differ, so like runs' times can differ severalfold. K-points are counted before symmetry."], "calculated": {"the local density approximation": [{"method": "LDA", "program": "our DFT code", "structure_from": "LDA", "calculation": "small strains", "values": {"bulk modulus": 128, "isotropic shear modulus": 71.6, "isotropic Young's modulus": 181, "isotropic Poisson's ratio": 0.264, "elastic constant C₁₁": 217, "elastic constant C₁₂": 68.7, "elastic constant C₁₃": 100, "elastic constant C₃₃": 181, "elastic constant C₄₄": 126, "elastic constant C₆₆": 37.7}, "vCPU_hours": 0.093, "longest_run": "Our DFT code, LDA relaxation in a fixed cell for the elastic constants (2 atoms, 16,820 k-points, 1 step): 8 s on 16 vCPUs (AMD EPYC)"}], "GGAs": [{"method": "AM05", "program": "VASP 6.6.1", "structure_from": "AM05", "calculation": "small strains", "values": {"bulk modulus": 122, "isotropic shear modulus": 72.7, "isotropic Young's modulus": 182, "isotropic Poisson's ratio": 0.251, "elastic constant C₁₁": 213, "elastic constant C₁₂": 60.9, "elastic constant C₁₃": 93.4, "elastic constant C₃₃": 176, "elastic constant C₄₄": 124, "elastic constant C₆₆": 40.5}}, {"method": "BLYP", "program": "our DFT code", "structure_from": "BLYP", "calculation": "small strains", "values": {"bulk modulus": 104, "isotropic shear modulus": 61.1, "isotropic Young's modulus": 153, "isotropic Poisson's ratio": 0.254, "elastic constant C₁₁": 179, "elastic constant C₁₂": 60.3, "elastic constant C₁₃": 75.0, "elastic constant C₃₃": 158, "elastic constant C₄₄": 92.7, "elastic constant C₆₆": 38.9}, "vCPU_hours": 0.098, "longest_run": "Our DFT code, BLYP relaxation in a fixed cell for the elastic constants (2 atoms, 16,820 k-points, 1 step): 8 s on 16 vCPUs (Intel Xeon)"}, {"method": "PBE", "program": "our DFT code", "structure_from": "PBE", "calculation": "small strains", "values": {"bulk modulus": 114, "isotropic shear modulus": 69.6, "isotropic Young's modulus": 174, "isotropic Poisson's ratio": 0.247, "elastic constant C₁₁": 201, "elastic constant C₁₂": 59.0, "elastic constant C₁₃": 85.0, "elastic constant C₃₃": 170, "elastic constant C₄₄": 112, "elastic constant C₆₆": 41.4}, "vCPU_hours": 0.16, "longest_run": "Our DFT code, PBE relaxation in a fixed cell for the elastic constants (2 atoms, 16,820 k-points, 1 step): 16 s on 16 vCPUs (Intel Xeon)"}, {"method": "PBEsol", "program": "our DFT code", "structure_from": "PBEsol", "calculation": "small strains", "values": {"bulk modulus": 121, "isotropic shear modulus": 71.8, "isotropic Young's modulus": 180, "isotropic Poisson's ratio": 0.253, "elastic constant C₁₁": 211, "elastic constant C₁₂": 62.5, "elastic constant C₁₃": 92.2, "elastic constant C₃₃": 176, "elastic constant C₄₄": 120, "elastic constant C₆₆": 40.3}, "vCPU_hours": 0.12, "longest_run": "Our DFT code, PBEsol relaxation in a fixed cell for the elastic constants (2 atoms, 16,820 k-points, 1 step): 10 s on 16 vCPUs (Intel Xeon)"}, {"method": "PBEsol, Reuss's bound at 300 K, on the crystal relaxed again in that", "program": "Our DFT code; the learned potential PET-OMAD; the learned potential PET-MAD; the learned potential PET-OMat", "relaxed_again_from": "r²SCAN", "calculation": "quasi-harmonic phonons", "notes": ["Learned potentials only chose its wavevectors and screened its stability."], "values": {"bulk modulus": 116}, "details": {"bulk modulus": "and 120.0 at 0 K without vibrations"}, "vCPU_hours": 0.7, "longest_run": "Our DFT code, PBEsol single point (8 atoms, 270 k-points): 23 s on 4 vCPUs (Intel Xeon)"}, {"method": "revPBE", "program": "our DFT code", "structure_from": "revPBE", "calculation": "small strains", "values": {"bulk modulus": 110, "isotropic shear modulus": 68.4, "isotropic Young's modulus": 170, "isotropic Poisson's ratio": 0.242, "elastic constant C₁₁": 195, "elastic constant C₁₂": 56.1, "elastic constant C₁₃": 80.4, "elastic constant C₃₃": 166, "elastic constant C₄₄": 108, "elastic constant C₆₆": 41.6}, "vCPU_hours": 0.13, "longest_run": "Our DFT code, revPBE relaxation in a fixed cell for the elastic constants (2 atoms, 16,820 k-points, 1 step): 17 s on 16 vCPUs (Intel Xeon)"}, {"method": "RPBE", "program": "our DFT code", "structure_from": "RPBE", "calculation": "small strains", "values": {"bulk modulus": 108, "isotropic shear modulus": 68.0, "isotropic Young's modulus": 169, "isotropic Poisson's ratio": 0.241, "elastic constant C₁₁": 193, "elastic constant C₁₂": 55.3, "elastic constant C₁₃": 79.0, "elastic constant C₃₃": 164, "elastic constant C₄₄": 107, "elastic constant C₆₆": 41.7}, "vCPU_hours": 0.098, "longest_run": "Our DFT code, RPBE relaxation in a fixed cell for the elastic constants (2 atoms, 16,820 k-points, 1 step): 6 s on 16 vCPUs (AMD EPYC)"}], "GGAs with dispersion forces": [{"method": "BEEF-vdW", "program": "VASP 6.6.1", "structure_from": "BEEF-vdW", "calculation": "small strains", "values": {"bulk modulus": 117, "isotropic shear modulus": 71.6, "isotropic Young's modulus": 178, "isotropic Poisson's ratio": 0.245, "elastic constant C₁₁": 208, "elastic constant C₁₂": 57.3, "elastic constant C₁₃": 86.6, "elastic constant C₃₃": 173, "elastic constant C₄₄": 115, "elastic constant C₆₆": 42.2}}, {"method": "optB86b-vdW", "program": "VASP 6.6.1", "structure_from": "optB86b-vdW", "calculation": "small strains", "values": {"bulk modulus": 118, "isotropic shear modulus": 70.7, "isotropic Young's modulus": 177, "isotropic Poisson's ratio": 0.25, "elastic constant C₁₁": 207, "elastic constant C₁₂": 61.0, "elastic constant C₁₃": 88.1, "elastic constant C₃₃": 174, "elastic constant C₄₄": 115, "elastic constant C₆₆": 41.3}}, {"method": "optB88-vdW", "program": "VASP 6.6.1", "structure_from": "optB88-vdW", "calculation": "small strains", "values": {"bulk modulus": 115, "isotropic shear modulus": 68.0, "isotropic Young's modulus": 170, "isotropic Poisson's ratio": 0.253, "elastic constant C₁₁": 199, "elastic constant C₁₂": 62.0, "elastic constant C₁₃": 84.8, "elastic constant C₃₃": 170, "elastic constant C₄₄": 108, "elastic constant C₆₆": 40.9}}, {"method": "PBE+D3", "program": "our DFT code", "structure_from": "PBE+D3", "calculation": "small strains", "values": {"bulk modulus": 124, "isotropic shear modulus": 75.8, "isotropic Young's modulus": 189, "isotropic Poisson's ratio": 0.246, "elastic constant C₁₁": 219, "elastic constant C₁₂": 61.0, "elastic constant C₁₃": 94.0, "elastic constant C₃₃": 181, "elastic constant C₄₄": 127, "elastic constant C₆₆": 43.0}, "vCPU_hours": 0.12, "longest_run": "Our DFT code, PBE+D3 relaxation in a fixed cell for the elastic constants (2 atoms, 16,820 k-points, 1 step): 9 s on 16 vCPUs (Intel Xeon)"}, {"method": "rev-vdW-DF2", "program": "VASP 6.6.1", "structure_from": "rev-vdW-DF2", "calculation": "small strains", "values": {"bulk modulus": 117, "isotropic shear modulus": 70.1, "isotropic Young's modulus": 175, "isotropic Poisson's ratio": 0.251, "elastic constant C₁₁": 205, "elastic constant C₁₂": 61.0, "elastic constant C₁₃": 87.7, "elastic constant C₃₃": 173, "elastic constant C₄₄": 114, "elastic constant C₆₆": 40.9}}, {"method": "revPBE+D3", "program": "our DFT code", "structure_from": "revPBE+D3", "calculation": "small strains", "values": {"bulk modulus": 128, "isotropic shear modulus": 80.5, "isotropic Young's modulus": 200, "isotropic Poisson's ratio": 0.241, "elastic constant C₁₁": 230, "elastic constant C₁₂": 59.4, "elastic constant C₁₃": 97.4, "elastic constant C₃₃": 186, "elastic constant C₄₄": 138, "elastic constant C₆₆": 44.7}, "vCPU_hours": 0.12, "longest_run": "Our DFT code, revPBE+D3 relaxation in a fixed cell for the elastic constants (2 atoms, 17,661 k-points, 1 step): 11 s on 16 vCPUs (Intel Xeon)"}, {"method": "rVV10", "program": "VASP 6.6.1", "structure_from": "rVV10", "calculation": "small strains", "values": {"bulk modulus": 117, "isotropic shear modulus": 70.9, "isotropic Young's modulus": 177, "isotropic Poisson's ratio": 0.248, "elastic constant C₁₁": 208, "elastic constant C₁₂": 57.6, "elastic constant C₁₃": 88.1, "elastic constant C₃₃": 171, "elastic constant C₄₄": 116, "elastic constant C₆₆": 40.9}}, {"method": "vdW-DF-cx", "program": "VASP 6.6.1", "structure_from": "vdW-DF-cx", "calculation": "small strains", "values": {"bulk modulus": 119, "isotropic shear modulus": 71.6, "isotropic Young's modulus": 179, "isotropic Poisson's ratio": 0.25, "elastic constant C₁₁": 210, "elastic constant C₁₂": 60.7, "elastic constant C₁₃": 89.7, "elastic constant C₃₃": 176, "elastic constant C₄₄": 118, "elastic constant C₆₆": 40.8}}, {"method": "vdW-DF2", "program": "VASP 6.6.1", "structure_from": "vdW-DF2", "calculation": "small strains", "values": {"bulk modulus": 106, "isotropic shear modulus": 64.5, "isotropic Young's modulus": 161, "isotropic Poisson's ratio": 0.248, "elastic constant C₁₁": 189, "elastic constant C₁₂": 55.3, "elastic constant C₁₃": 77.6, "elastic constant C₃₃": 159, "elastic constant C₄₄": 99.8, "elastic constant C₆₆": 39.3}}, {"method": "vdW-DF3-opt2", "program": "VASP 6.6.1", "structure_from": "vdW-DF3-opt2", "calculation": "small strains", "values": {"bulk modulus": 118, "isotropic shear modulus": 70.4, "isotropic Young's modulus": 176, "isotropic Poisson's ratio": 0.252, "elastic constant C₁₁": 207, "elastic constant C₁₂": 61.6, "elastic constant C₁₃": 88.8, "elastic constant C₃₃": 174, "elastic constant C₄₄": 115, "elastic constant C₆₆": 40.8}}], "meta-GGAs": [{"method": "LAK", "program": "VASP 6.6.1", "structure_from": "LAK", "calculation": "small strains", "magnetic_order_of_its_ground_state": "antiferromagnetic", "values": {"bulk modulus": 117, "isotropic shear modulus": 81.8, "isotropic Young's modulus": 199, "isotropic Poisson's ratio": 0.216, "elastic constant C₁₁": 235, "elastic constant C₁₂": 40.2, "elastic constant C₁₃": 75.9, "elastic constant C₃₃": 196, "elastic constant C₄₄": 120, "elastic constant C₆₆": 43.2}}, {"method": "MS2", "program": "VASP 6.6.1", "structure_from": "MS2", "calculation": "small strains", "magnetic_order_of_its_ground_state": "antiferromagnetic, undecided", "notes": ["In our tests on magnetic metals, MS2's runs in VASP on one structure settled in states up to 0.17 eV per atom apart."], "values": {"bulk modulus": 115, "isotropic shear modulus": 77.4, "isotropic Young's modulus": 189, "isotropic Poisson's ratio": 0.224, "elastic constant C₁₁": 214, "elastic constant C₁₂": 59.4, "elastic constant C₁₃": 78.8, "elastic constant C₃₃": 170, "elastic constant C₄₄": 119, "elastic constant C₆₆": 50.2}}, {"method": "OFR2", "program": "VASP 6.6.1", "structure_from": "OFR2", "calculation": "small strains", "values": {"bulk modulus": 123, "isotropic shear modulus": 78.0, "isotropic Young's modulus": 193, "isotropic Poisson's ratio": 0.239, "elastic constant C₁₁": 220, "elastic constant C₁₂": 62.0, "elastic constant C₁₃": 89.5, "elastic constant C₃₃": 187, "elastic constant C₄₄": 123, "elastic constant C₆₆": 48.2}}, {"method": "revTPSS", "program": "VASP 6.6.1", "structure_from": "revTPSS", "calculation": "small strains", "values": {"bulk modulus": 122, "isotropic shear modulus": 75.9, "isotropic Young's modulus": 189, "isotropic Poisson's ratio": 0.243, "elastic constant C₁₁": 220, "elastic constant C₁₂": 57.8, "elastic constant C₁₃": 91.0, "elastic constant C₃₃": 180, "elastic constant C₄₄": 124, "elastic constant C₆₆": 43.7}}, {"method": "r²SCAN", "program": "our DFT code", "structure_from": "r²SCAN", "calculation": "small strains", "magnetic_order_of_its_ground_state": "antiferromagnetic, undecided", "values": {"bulk modulus": 115, "isotropic shear modulus": 76.3, "isotropic Young's modulus": 187, "isotropic Poisson's ratio": 0.228, "elastic constant C₁₁": 207, "elastic constant C₁₂": 62.7, "elastic constant C₁₃": 81.4, "elastic constant C₃₃": 170, "elastic constant C₄₄": 123, "elastic constant C₆₆": 49.2}, "vCPU_hours": 1.3, "longest_run": "Our DFT code, r²SCAN relaxation in a fixed cell for the elastic constants (4 atoms, 19×19×19 k-mesh, spin-polarised, 1 step): 97 s on 16 vCPUs (AMD EPYC)"}, {"method": "r²SCAN", "program": "VASP 6.6.1", "structure_from": "r²SCAN", "calculation": "small strains", "magnetic_order_of_its_ground_state": "antiferromagnetic, undecided", "values": {"bulk modulus": 114, "isotropic shear modulus": 76.3, "isotropic Young's modulus": 187, "isotropic Poisson's ratio": 0.227, "elastic constant C₁₁": 206, "elastic constant C₁₂": 62.4, "elastic constant C₁₃": 80.6, "elastic constant C₃₃": 169, "elastic constant C₄₄": 123, "elastic constant C₆₆": 49.3}}, {"method": "r²SCAN+D3", "program": "our DFT code", "structure_from": "r²SCAN+D3", "calculation": "small strains", "values": {"bulk modulus": 126, "isotropic shear modulus": 81.8, "isotropic Young's modulus": 202, "isotropic Poisson's ratio": 0.234, "elastic constant C₁₁": 227, "elastic constant C₁₂": 61.5, "elastic constant C₁₃": 92.2, "elastic constant C₃₃": 191, "elastic constant C₄₄": 132, "elastic constant C₆₆": 49.8}, "vCPU_hours": 0.26, "longest_run": "Our DFT code, r²SCAN+D3 relaxation in a fixed cell for the elastic constants (2 atoms, 16,820 k-points, 1 step): 24 s on 16 vCPUs (Intel Xeon)"}, {"method": "r²SCAN+D4", "program": "our DFT code", "structure_from": "r²SCAN+D4", "calculation": "small strains", "magnetic_order_of_its_ground_state": "antiferromagnetic, undecided", "values": {"bulk modulus": 117, "isotropic shear modulus": 77.6, "isotropic Young's modulus": 191, "isotropic Poisson's ratio": 0.229, "elastic constant C₁₁": 211, "elastic constant C₁₂": 63.6, "elastic constant C₁₃": 83.8, "elastic constant C₃₃": 172, "elastic constant C₄₄": 126, "elastic constant C₆₆": 49.7}, "vCPU_hours": 0.86, "longest_run": "Our DFT code, r²SCAN+D4 relaxation in a fixed cell for the elastic constants (4 atoms, 19×19×19 k-mesh, spin-polarised, 1 step): 47 s on 16 vCPUs (Intel Xeon)"}, {"method": "r²SCAN+rVV10", "program": "our DFT code", "structure_from": "r²SCAN+rVV10", "calculation": "small strains", "magnetic_order_of_its_ground_state": "antiferromagnetic, undecided", "values": {"bulk modulus": 117, "isotropic shear modulus": 77.5, "isotropic Young's modulus": 191, "isotropic Poisson's ratio": 0.229, "elastic constant C₁₁": 211, "elastic constant C₁₂": 63.4, "elastic constant C₁₃": 83.7, "elastic constant C₃₃": 172, "elastic constant C₄₄": 126, "elastic constant C₆₆": 49.4}, "vCPU_hours": 0.9, "longest_run": "Our DFT code, r²SCAN+rVV10 relaxation in a fixed cell for the elastic constants (4 atoms, 19×19×19 k-mesh, spin-polarised, 1 step): 62 s on 16 vCPUs (Intel Xeon)"}], "the RPA": [{"method": "RPA", "program": "VASP 6.6.1; our DFT code", "structure_from": "r²SCAN", "calculation": "the RPA on the bulk modulus", "magnetic_order_of_its_ground_state": "antiferromagnetic, undecided", "uncertainty_of_the_calculation": {"bulk modulus": 11}, "values": {"bulk modulus": 111}}]}, "without_a_value": [{"methods": ["small strains in HSE06, on HSE06 in our DFT code"], "why": "It ran, and gave no value of this that we count. Its report says: There are no reliable elastic constants in HSE06. A cell's moments in r²SCAN differ between the two k-meshes, so it can't correct for the coarse k-mesh."}, {"methods": ["small strains in HSE06, on HSE06+D3 in our DFT code"], "why": "It ran, and gave no value of this that we count. Its report says: There are no reliable elastic constants in HSE06+D3. A cell's moments in r²SCAN differ between the two k-meshes, so it can't correct for the coarse k-mesh."}, {"methods": ["AFQMC on the volume, on r²SCAN in our DFT code"], "why": "Our set-up doesn't run it: As it's set up here, AFQMC walks closed shells at one k-point, so it takes only an insulator without moments, and this crystal isn't one."}, {"methods": ["quasi-harmonic phonons (functional: r2SCAN), on r²SCAN in our DFT code"], "why": "It ran, and gave no value of this that we count."}, {"methods": ["quasi-harmonic phonons in a learned potential (potential: PET-MAD), on r²SCAN in our DFT code"], "why": "Our set-up doesn't run it: PET-MAD learned from calculations without spin."}, {"methods": ["quasi-harmonic phonons in a learned potential (potential: PET-OMAD), on r²SCAN in our DFT code"], "why": "Our set-up doesn't run it: PET-OMAD learned from calculations without spin."}, {"methods": ["quasi-harmonic phonons in a learned potential (potential: PET-OMat), on r²SCAN in our DFT code"], "why": "It ran, and gave no value of this that we count. Its report says: The bulk modulus, 111.1 GPa in the static crystal, rises with that, where a crystal's usually falls. So the 122.1 GPa that it comes to when warm isn't counted as a result, and the coefficients, which are divided by it, are less sure."}, {"methods": ["small strains in a hybrid, on HSEsol in our DFT code"], "why": "It ran, and gave no value of this that we count. Its report says: There are no reliable elastic constants in HSEsol. A cell's moments in r²SCAN differ between the two k-meshes, so it can't correct for the coarse k-mesh."}, {"methods": ["small strains in a hybrid, on PBE0 in our DFT code"], "why": "It ran, and gave no value of this that we count. Its report says: There are no reliable elastic constants in PBE0. A cell's moments in r²SCAN differ between the two k-meshes, so it can't correct for the coarse k-mesh."}, {"methods": ["small strains in a hybrid, on B3LYP in our DFT code"], "why": "It ran, and gave no value of this that we count. Its report says: There are no reliable elastic constants in B3LYP. A cell's moments in r²SCAN differ between the two k-meshes, so it can't correct for the coarse k-mesh."}, {"methods": ["small strains in a hybrid, on r²SCANh in our DFT code"], "why": "It ran, and gave no value of this that we count. Its report says: There are no reliable elastic constants in r²SCANh. A cell's moments in r²SCAN differ between the two k-meshes, so it can't correct for the coarse k-mesh."}, {"methods": ["small strains in a hybrid, on r²SCAN0 in our DFT code"], "why": "It ran, and gave no value of this that we count. Its report says: There are no reliable elastic constants in r²SCAN0. A cell's moments in r²SCAN differ between the two k-meshes, so it can't correct for the coarse k-mesh."}]}